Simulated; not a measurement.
{"formula": "K3Cu3Th2S7", "space_group": "Cmcm", "property": "an insulator's quasiparticle gap, as photoemission measures it", "method": {"name": "G₀W₀, starting from the crystal as relaxed in r²SCAN", "program": "dft", "settings": {"start": "HSE06"}, "as_run": ["G₀W₀ from HSE06, by the DFT code, on the structure that r²SCAN relaxed in the DFT code, with the screening's full dependence on frequency and without spin–orbit coupling or phonons. G₀W₀'s gap includes the effect of the self-energy's off-diagonal terms."], "by_quantity": ["band gap, least direct gap: G₀W₀ from HSE06"], "in_general": "One step of many-body perturbation theory corrects a starting functional's band edges for screened exchange and correlation. Excitons, phonons and spin–orbit coupling, which usually lower absorption edges, are left out. Started from r²SCAN it averaged 0.1 eV above 24 simple solids' measured gaps, and started from HSE06 0.3, scattering by 0.2. Those tests extrapolated the basis, where this calculation takes the DFT code's correction for it, and their errors needn't hold where compact d or f levels form a band edge. None of these tests had the self-energy's off-diagonal terms. The DFT code calculates the quasiparticle levels. Our own scripts extrapolate them in k-points, apply the DFT code's correction for the incomplete basis and the effect of its off-diagonal terms, interpolate the corrections onto the crystal's denser bands, and for heavy atoms may estimate spin–orbit coupling from its effect in r²SCAN.", "caveats": ["Its structure was published in Pbcn, which lies within 0.1 Å of Cmcm, the group used here."]}, "caution": "Some of these results are doubtful; see the notes after them.", "values": {"band_gap_by_G₀W₀_from_HSE06_in_eV": 2.89, "least_direct_gap_by_G₀W₀_from_HSE06_in_eV": 2.89, "excess_of_the_least_direct_gap_over_the_band_gap_by_G₀W₀_from_HSE06_in_eV": 0}, "structure": {"cell": {"a": 4.057, "b": 14.172, "c": 24.698}, "sites": [["K", "4c", 0, 0.0693, 0.25], ["K", "8f", 0, 0.454, 0.5618], ["Cu", "4c", 0, 0.3417, 0.25], ["Cu", "8f", 0, 0.2627, 0.0372], ["Th", "8f", 0, 0.1904, 0.6418], ["S", "4c", 0, 0.7496, 0.25], ["S", "8f", 0, 0.1427, 0.532], ["S", "8f", 0, 0.1819, 0.1196], ["S", "8f", 0, 0.4346, 0.1728]], "relaxed_in": "r²SCAN", "starting_structure": "a calculated one from the Materials Project"}, "notes_on_the_results": {"notes": ["G₀W₀ from HSE06, by the DFT code, on the structure that r²SCAN relaxed in the DFT code, with the screening's full dependence on frequency and without spin–orbit coupling or phonons. G₀W₀'s gap includes the effect of the self-energy's off-diagonal terms.", "Band gap by G₀W₀: 2.89 eV, direct, at the zone-boundary point k = (0, 1, 0). Other k-points, in another valley or along a flat band, lie so near an edge in energy that whether the gap is direct is too close to tell. Taken at face value, the valence band is 0.01 eV lower at Γ than at the zone-boundary point k = (0, 1, 0). Here k is in the reciprocal axes of the conventional cell.", "In HSE06, G₀W₀'s two edge states lie 2.32 eV apart. With bare exact exchange in place of HSE06's exchange and correlation they would lie 10.1 eV apart, so screening and the bands' mixing together take back 7.2 eV. The quasiparticles' weights Z are 0.76 at the top and 0.81 at the bottom.", "Convergence: 12 k-points, with the screening and the empty bands cut off at 100 eV, give an unconverged 2.33 eV between the two states that form the edges once the basis is corrected, but before the bands mix. Extrapolating the mesh, from 5 and 12 points, changes that by 0.00 eV. The DFT code's own correction for the incomplete basis, taken from two further runs on that finer mesh, one without it and one with it and with the program's own choice of bands and screening cutoff, changes it by +0.57 eV. The self-energy's off-diagonal terms, which let the bands mix, are from one more run on that mesh, with more bands, and change the gap by 0.00 eV. The numerical error is about ±0.26 eV, mostly from the basis. That error's share from the basis isn't measured for this crystal, but is taken as 40% of the correction, and at least 0.25 eV. That of the mixing is taken as 2% of the gap.", "HSE06 can mix the empty f levels of Th with the d levels, which the off-diagonal terms can undo. The weights Z, the gaps between the same states and any remark on the bands' order are for the states before they mix. The compact d and f levels of Cu and Th converge very slowly with the basis in GW, so where they form a band edge, the gap rests on the DFT code's correction for that basis, and may be off by a few tenths of an eV. Spin–orbit coupling changes r²SCAN's gap by under 0.02 eV.", "The self-energy's off-diagonal terms, which G₀W₀ usually leaves out, are included here. They change its band gap by 0.00 eV, and that figure may be off by an amount that isn't measured for this crystal. But for Th their effect is less sure, and may be overstated."], "on_the_method": {"caveats": ["HSE06 can mix the empty f levels of Th with the d levels, which the off-diagonal terms can undo. The weights Z, the gaps between the same states and any remark on the bands' order are for the states before they mix. The compact d and f levels of Cu and Th converge very slowly with the basis in GW, so where they form a band edge, the gap rests on the DFT code's correction for that basis, and may be off by a few tenths of an eV.", "The self-energy's off-diagonal terms, which G₀W₀ usually leaves out, are included here. They change its band gap by 0.00 eV, and that figure may be off by an amount that isn't measured for this crystal. But for Th their effect is less sure, and may be overstated.", "The numerical error is about ±0.26 eV, mostly from the basis. That error's share from the basis isn't measured for this crystal, but is taken as 40% of the correction, and at least 0.25 eV. That of the mixing is taken as 2% of the gap."], "uncertainty_of_the_calculation": {"band gap": "0.26 eV"}}}, "run_times": {"this_calculation": ["G₀W₀@HSE06 quasiparticle energies with their ground state (30 atoms, 5 k-points, 1,762 bands, 100 eV screening cutoff): 94 s on 16 vCPUs (AMD EPYC).", "G₀W₀@HSE06 quasiparticle energies with their ground state (30 atoms, 12 k-points, 1,762 bands, 100 eV screening cutoff): 4.3 min on 60 vCPUs (AMD EPYC).", "G₀W₀@HSE06 quasiparticle energies without the basis correction, with their ground state (30 atoms, 12 k-points, 1,762 bands, 100 eV screening cutoff): 2.1 min on 16 vCPUs (Intel Xeon).", "G₀W₀@HSE06 quasiparticle energies with the basis correction, with their ground state (30 atoms, 12 k-points, 1,067 bands, 100 eV screening cutoff): 1.8 min on 16 vCPUs (Intel Xeon).", "G₀W₀@HSE06 quasiparticle energies with the basis correction and off-diagonal terms, with their ground state (30 atoms, 12 k-points, 1,279 bands, 100 eV screening cutoff): 26 min on 16 vCPUs (Intel Xeon).", "r²SCAN single point with band energies (30 atoms, 20 k-points, bands at 3 k-points): 18 s on 4 vCPUs (AMD EPYC).", "r²SCAN+SOC single point with band energies (30 atoms, 20 k-points, with a search for the band edges over many further k-points): 84 s on 16 vCPUs (AMD EPYC).", "Together these used 13 vCPU-hours."]}}